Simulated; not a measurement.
{"formula": "C3H10CdCl3N", "space_group": "Pnma", "property": "relaxed structure and formation energy", "method": {"name": "r²SCAN+rVV10", "program": "dft", "known_error": "On molecular and organic crystals with hydrogen in our tests, none with a Hubbard U, it put 14 formation energies 0.1 eV per atom below their measured enthalpies, and made volumes 5% too small, on average. Its competing phases and elements may have used any of our builds. Put on one zero, their energies agreed within 0.13 meV per atom in nine of ten, but about one magnetic run in fifty ended in another state."}, "notes": ["A learned potential took the relaxation's first steps, and DFT finished it. No distortion of lower symmetry was looked for, except any that an order of spins or orbitals brings, so the crystal may be unstable against one.", "The hull is built from a list of measured and predicted phases of these elements, in the same method. Most of those were relaxed by a learned potential and then loosely by DFT, which in a few left the potential's cell as it was.", "The formation energy leaves out zero-point energy, which matters with so much hydrogen, and in our tests those of compounds rich in N–H bonds lay 0.06 to 0.19 eV per atom below their measured enthalpies.", "An organic compound can lie far above the hull and still keep, since its bonds change only over high barriers.", "The groups are judged by their atoms' distances, and leave out bonds to metals.", "A label such as H1 counts that element's sites, in the structure's order.", "The formation energy is relative to N₂ molecules, H₂ molecules, hcp Cd, graphite and Cl₂ molecules.", "Our list of phases has no other structure of this formula, so none was compared.", "The gap in r²SCAN+rVV10 is typically 20 to 30% too narrow, by our tests."], "structure": {"cell": {"a": 14.145, "b": 6.646, "c": 8.806}, "sites": [["N", "4c", 0.1964, 0.25, 0.4792], ["H", "4c", 0.1643, 0.25, 0.2463], ["H", "4c", 0.2572, 0.25, 0.5451], ["H", "8d", 0.0808, 0.0583, 0.4423], ["H", "8d", 0.1204, 0.0734, 0.6352], ["H", "8d", 0.1875, 0.5644, 0.4974], ["H", "8d", 0.2307, 0.6158, 0.7982], ["Cd", "4a", 0, 0, 0], ["C", "4c", 0.227, 0.25, 0.3177], ["C", "8d", 0.142, 0.0651, 0.5169], ["Cl", "4c", 0.1385, 0.25, 0.9221], ["Cl", "4c", 0.3912, 0.25, 0.6617], ["Cl", "4c", 0.472, 0.25, 0.2762]], "relaxed_in": "r²SCAN+rVV10", "before_relaxation": {"source": "a calculated one from the Materials Project", "space_group": "Pnma", "cell": {"a": 14.585, "b": 6.836, "c": 9.187}, "sites": [["N", "4c", 0.1959, 0.25, 0.4791], ["H", "4c", 0.1631, 0.25, 0.2542], ["H", "4c", 0.2558, 0.25, 0.5416], ["H", "8d", 0.0832, 0.0656, 0.443], ["H", "8d", 0.1216, 0.0757, 0.6293], ["H", "8d", 0.1862, 0.5577, 0.4944], ["H", "8d", 0.2345, 0.619, 0.8034], ["Cd", "4a", 0, 0, 0], ["C", "4c", 0.2244, 0.25, 0.3231], ["C", "8d", 0.1428, 0.0699, 0.515], ["Cl", "4c", 0.1342, 0.25, 0.9252], ["Cl", "4c", 0.3918, 0.25, 0.6531], ["Cl", "4c", 0.4722, 0.25, 0.282]]}}, "values": {"formation_energy_eV_per_atom": -0.511, "energy_above_hull_meV_per_atom": 73, "cohesive_energy_eV_per_atom": 3.65, "band_gap_eV": 4.94, "gap_is_direct": true, "least_direct_gap_eV": 4.94, "density_g_per_cm3": 2.24, "volume_Å3_per_atom": 11.5, "magnetic_order": "none", "covalent_groups_of_non_metals_per_formula_unit": {"C3H10N": 1}, "dimensions_of_bonding": 1, "is_polar": false, "nearest_neighbours_Å": {"N–H": 1.04, "H–C": 1.09, "H–Cl": 2.16, "Cd–Cl": 2.61}, "neighbours": {"N": "1 H at 1.04 Å and 3 C at 1.49 Å", "H1, H3, H4, H5 and H6": "1 C at 1.09 Å", "H2": "1 N at 1.04 Å, facing 1 Cl at 2.16 Å (N–H···Cl 174°)", "Cd": "6 Cl (2 at 2.61, 2 at 2.66 and 2 at 2.68 Å) [CdCl₆ octahedron, angles 84 to 96°]", "C1 and C2": "3 H at 1.09 Å and 1 N at 1.49 Å", "Cl1 and Cl3": "2 Cd at 2.61 to 2.66 Å (77 to 79° apart)", "Cl2": "1 H at 2.16 Å (bonded to another atom) and 2 Cd at 2.68 Å (Cd–Cl–Cd 77°)"}, "shortest_distances_of_other_pairs_Å": {"Cd–Cd": 3.32}, "lowest_mixture_of_other_formulas": [{"formula": "NH4CdCl3", "space_group": "Pnma", "share_of_atoms": 0.5, "formation_energy_eV_per_atom": -0.954, "structure_is_from": "the Materials Project"}, {"formula": "CH4", "space_group": "I-43m", "share_of_atoms": 0.417, "formation_energy_eV_per_atom": -0.258, "structure_is_from": "the Materials Project"}, {"formula": "C", "share_of_atoms": 0.083}], "energy_above_that_mixture_meV_per_atom": 73}, "notes_on_the_results": {"notes": ["Through its 6 Cl, Cd shares faces with 2 Cd. That count leaves out N and C.", "The strongest bonds, judged by their lengths, form chains and separate C₃H₁₀N groups, and the shortest contact between those is H–Cl at 2.16 Å. Between atoms other than H it is N–Cl at 3.19 Å.", "The relaxed crystal is itself among the listed phases, one from the Materials Project, and the Materials Project or the COD lists a sample in its space group.", "No moments survive from a start with parallel spins.", "The band gap is direct, at Γ."]}, "run_times": {"relaxation_and_ground_state": ["The learned potential PET-MAD, first guess at the structure, which DFT may not use (72 atoms): 21 s on 4 vCPUs (AMD EPYC).", "r²SCAN+rVV10 single point (72 atoms, 12 k-points, spin-polarised): 15 s on 16 vCPUs (AMD EPYC).", "r²SCAN+rVV10 relaxation, 2 runs (72 atoms): 24 s (48 k-points, 2 steps) and 30 s (12 k-points, 9 steps) on 16 vCPUs (AMD EPYC).", "r²SCAN+rVV10 single point with band energies, 2 runs (72 atoms, 12 k-points): 14 s (bands at 7 k-points) and 45 s (bands at 80 k-points) on 16 vCPUs (AMD EPYC).", "Together these used 36 vCPU-minutes."]}}